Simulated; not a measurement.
{"formula": "Cu3V4S8", "space_group": "Cm", "property": "relaxed structure and formation energy", "method": {"name": "r²SCAN", "program": "dft", "known_error": "On magnetic metals in our tests, it missed measured formation enthalpies by 0.08 eV per atom and volumes by 2% on average. Its competing phases and elements may have used any of our builds. Put on one zero, their energies agreed within 0.13 meV per atom in nine of ten, but about one magnetic run in fifty ended in another state."}, "notes": ["The hull is built from a list of measured and predicted phases of these elements, in the same method. Most of those were relaxed by a learned potential and then loosely by DFT, which in a few left the potential's cell as it was.", "In our tests the cohesive energies of 22 transition metals missed by 0.4 eV per atom on average, and a compound carries its elements' errors in proportion.", "A label such as Cu1 counts that element's sites, in the structure's order.", "The formation energy is relative to fcc Cu, bcc V and orthorhombic S₈.", "Without a U, r²SCAN can turn an insulating sulfide or selenide with moments into a metal, as r²SCAN did GaV₄S₈ in our tests, though most such metals had no gap in HSE06 either.", "r²SCAN can give a metal moments that are too large, or that the real one lacks, and can choose the wrong order."], "caution": "Some of these results are doubtful; see the notes after them.", "values": {"formation_energy_eV_per_atom": -0.919, "energy_above_hull_meV_per_atom": 73, "cohesive_energy_eV_per_atom": 4.52, "band_gap_eV": 0.0, "states_at_fermi_level_per_eV_per_atom": 0.21, "unenhanced_sommerfeld_coefficient_mJ_per_K2_per_mol_of_atoms": 0.5, "density_g_per_cm3": 4.25, "volume_Å3_per_atom": 16.94, "magnetic_order": "ferromagnetic", "kind_of_order_is_decided_in_this_method": false, "net_moment_μB_per_formula_unit": 7.0, "dimensions_of_bonding": 3, "is_polar": true, "nearest_neighbours_Å": {"Cu–S": 2.2, "V–S": 2.32}, "neighbours": {"Cu1 and Cu2": "4 S at 2.20 to 2.35 Å and 1 V at 2.62 to 2.67 Å [CuS₄ tetrahedron, angles 95 to 125°]", "V1": "6 S at 2.39 to 2.46 Å [VS₆ octahedron, angles 86 to 94°]", "V2 and V3": "6 S at 2.32 to 2.62 Å, 1 Cu at 2.62 to 2.67 Å and 2 V at 3.09 to 3.16 Å [VS₆ octahedron, uneven bonds, angles 80 to 99°]", "S1": "3 Cu (2 at 2.33 and 1 at 2.34 Å) and 3 V (1 at 2.58 and 2 at 2.62 Å)", "S2 and S6": "1 Cu at 2.20 Å and 3 V at 2.39 to 2.45 Å", "S3": "3 V (2 at 2.32 and 1 at 2.36 Å)", "S4 and S5": "2 Cu at 2.32 to 2.35 Å and 3 V at 2.42 to 2.46 Å"}, "shortest_distances_of_other_pairs_Å": {"Cu–Cu": 3.38}, "lowest_mixture_of_other_formulas": [{"formula": "Cu3VS4", "space_group": "P-43m", "share_of_atoms": 0.533, "formation_energy_eV_per_atom": -0.718, "structure_is_from": "the Materials Project"}, {"formula": "V3S4", "space_group": "C2/m", "share_of_atoms": 0.467, "formation_energy_eV_per_atom": -1.304, "structure_is_from": "the Materials Project"}], "energy_above_that_mixture_meV_per_atom": 73}, "measured": ["Measured at an unlisted temperature: a = 11.602 Å, b = 6.657 Å, c = 7.325 Å and β = 121.83° (Materials Research Bulletin 12, 975, 1977; COD 1525526). The relaxed volume is 5.8% larger. In the measured cell, the relaxed fractional coordinates put every atom within 0.15 Å of its measured place. One V atom's nearest Cu in the measured crystal lies at 2.78 Å, and in the relaxed one those two lie 2.62 Å apart. Either the calculation or the measurement may be at fault, since published coordinates are often much less sure than the cell.", "Measured: volume 16.02 Å³/atom (diffraction)."], "structure": {"cell": {"a": 12.193, "b": 6.906, "c": 7.264, "beta": 123.8}, "sites": [["Cu", "2a", 0, 0, 0], ["Cu", "4b", 0.2412, 0.2444, 0.0008], ["V", "2a", 0.3554, 0, 0.5824], ["V", "2a", 0.8371, 0, 0.5677], ["V", "4b", 0.1092, 0.2765, 0.561], ["S", "2a", 0.0912, 0, 0.7892], ["S", "2a", 0.1183, 0, 0.3636], ["S", "2a", 0.6056, 0, 0.3193], ["S", "2a", 0.5984, 0, 0.8072], ["S", "4b", 0.3479, 0.2494, 0.8139], ["S", "4b", 0.3691, 0.2474, 0.365]], "relaxed_in": "r²SCAN", "before_relaxation": {"source": "a measured one from the Crystallography Open Database", "space_group": "Cm", "cell": {"a": 11.602, "b": 6.657, "c": 7.325, "beta": 121.83}, "sites": [["Cu", "2a", 0, 0, 0], ["Cu", "4b", 0.2278, 0.2279, 0], ["V", "2a", 0.3412, 0, 0.5688], ["V", "2a", 0.817, 0, 0.5589], ["V", "4b", 0.1002, 0.2822, 0.5588], ["S", "2a", 0.0715, 0, 0.7554], ["S", "2a", 0.1033, 0, 0.3502], ["S", "2a", 0.588, 0, 0.3039], ["S", "2a", 0.5878, 0, 0.8021], ["S", "4b", 0.3386, 0.2476, 0.8028], ["S", "4b", 0.354, 0.2547, 0.351]]}}, "notes_on_the_results": {"notes": ["DFT took every step of the relaxation. Its relaxation looked for no distortion of lower symmetry, except any that an order of spins or orbitals brings. A separate calculation of its harmonic phonons, in the same method, gave an imaginary mode. That may mean that the crystal would distort at 0 K, but in a metal or a magnet it can also be only an error of that calculation. These values are for the structure as given.", "The states at the Fermi level are averaged over about 0.1 eV. Its bands overlap so little that this average may be what gives it most of them, so they and the Sommerfeld coefficient are only rough.", "Its volume ends 6% larger than in the measured structure from which it began, which is beyond the usual error.", "Through its 4 S, each Cu shares a face with 1 V, and corners with 4 Cu (Cu–S–Cu 93 to 101°) and 9 V. Through its 6 S, V1 shares edges with 6 V, and corners with 9 Cu. Through their 6 S, V2 and V3 each share a face with 1 Cu, edges with 6 V, and corners with 6 Cu.", "Started from a learned potential's guess instead, DFT relaxes the crystal into another form, which isn't clearly lower.", "Another structure of this formula, one from the Materials Project in space group R3m, is level with the crystal, and has nearly the same volume.", "The relaxed crystal is itself among the listed phases, and the Materials Project or the COD lists a sample in its space group.", "The magnetic order is undecided, since the lowest states are too close to rank with confidence.", "It has no gap, as the valence and conduction bands overlap, by at least 0.05 eV."]}, "run_times": {"relaxation_and_ground_state": ["r²SCAN single point (15 atoms, 48 k-points, spin-polarised): 7.8 min on 4 vCPUs (Intel Xeon).", "r²SCAN relaxation, 26 runs (spin-polarised): from 33 s (15 atoms, 144 k-points, 2 steps) to 5.1 min (30 atoms, 100 k-points, 12 steps) on 16 vCPUs, summing to 47 min.", "r²SCAN single point (15 atoms, 48 k-points, spin-polarised): 2.0 min on 4 vCPUs (Intel Xeon).", "r²SCAN single point, 54 runs: from 11 s (15 atoms, 180 k-points, light settings) to 1.9 min (30 atoms, 90 k-points, spin-polarised, light settings) on 16 vCPUs, summing to 44 min.", "r²SCAN single point, 2 runs (30 atoms, spin-polarised): 17 s (24 k-points) and 47 s (192 k-points) on 16 vCPUs (AMD EPYC).", "r²SCAN relaxation (30 atoms, 100 k-points, spin-polarised, 15 steps): 11 min on 16 vCPUs (Intel Xeon).", "r²SCAN single point with band energies, 5 runs (15 atoms, 384 k-points, spin-polarised): from 58 s (bands at 29 k-points) to 91 s (bands at 258 k-points) on 16 vCPUs (AMD EPYC), summing to 5.9 min.", "Together these used 30 vCPU-hours."]}}